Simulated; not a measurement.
{"formula": "CuMo3O10·H2O", "space_group": "Pnma", "property": "refractive index and optical absorption", "method": {"name": "r²SCAN by independent particles, moved to HSE06's gap, without excitons, local fields, phonons or spin–orbit coupling", "program": "dft", "known_error": "We have no test on magnets, and in our tests on 54 other crystals with direct gaps over 1.2 eV, it missed the refractive index measured below the gap by 3% on average."}, "notes": ["The onsets share the error of HSE06's gap. In our tests on nine magnetic oxides of copper, HSE06's gap was always wider than the measured one, by 1.4 eV on average.", "Coordinates of k are in the reciprocal axes of the conventional cell.", "The remaining notes are on the crystal's structure and ground state.", "r²SCAN can choose the wrong magnetic order, or give one to a crystal that really has none."], "caution": "Some of these results are doubtful; see the notes after them.", "structure": {"cell": {"a": 9.06, "b": 7.676, "c": 11.988}, "sites": [["Cu", "4c", 0.0481, 0.25, 0.0784], ["Mo", "4c", 0.1425, 0.25, 0.375], ["Mo", "8d", 0.1409, 0.0031, 0.6019], ["O", "4c", 0.0224, 0.25, 0.9161], ["O", "4c", 0.1023, 0.25, 0.2328], ["O", "4c", 0.13, 0.25, 0.5606], ["O", "4c", 0.3332, 0.25, 0.3898], ["O", "4c", 0.4023, 0.25, 0.098], ["O", "8d", 0.0908, 0.0178, 0.4153], ["O", "8d", 0.1413, 0.0398, 0.7413], ["O", "8d", 0.1763, 0.0397, 0.0656], ["H", "8d", 0.0648, 0.15, 0.8774]], "relaxed_in": "r²SCAN", "starting_structure": "a calculated one from the Materials Cloud three-dimensional crystals database, as copied in the data set Massive Atomic Diversity"}, "values": {"refractive_index_at_long_wavelengths": 2.08, "electronic_permittivity": 4.31, "refractive_index_at_589_nm": 2.14, "refractive_index_at_589_nm_by_polarisation": {"along a": 2.18, "along b": 2.1, "along c": 2.13}, "birefringence_at_long_wavelengths": 0.081, "birefringence_at_589_nm": 0.083, "abbe_number": 24, "onset_of_direct_absorption_at_1_per_μm_eV": 3.56, "onset_above_band_gap_eV": 0.0, "onset_of_direct_absorption_at_10_per_μm_eV": 3.95, "direct_absorption_at_589_nm_per_μm": 0, "efficiency_of_an_ideal_solar_cell_0.5_μm_thick_by_direct_absorption_percent": 1.0}, "ground_state": {"method": "r²SCAN", "program": "dft", "energy_above_hull_meV_per_atom": 35, "magnetic_order": "antiferromagnetic"}, "notes_on_the_results": {"notes": ["Every transition is moved up by 2.25 eV, which makes the least direct gap 3.56 eV, as in HSE06. That is also its band gap.", "The transition across r²SCAN's least direct gap, at the zone-boundary point k = (0.5, 0.5, 0.5), is weak: its Kane energy 2|p|²/m is 0.07 eV, as a mean over polarisations (0.01 along a, 0.20 along b and 0.00 along c). Several states lie at each end, and the Kane energy is summed over those at one end. The first transition at that point whose mean Kane energy is 1 eV or more lies 1.59 eV higher.", "Some polarisation reaches 1 per μm at 3.56 eV, and each has done so by 4.12 eV. But they don't all reach it at once until 4.45 eV. By axis, it is first reached at 3.88 eV along a, 3.56 eV along b and 4.12 eV along c.", "Up to 11 eV, the mean ε₂, smoothed by 0.1 eV, has peaks of 0.57 at 3.9 eV and 7.3 at 7.4 eV.", "The shift exceeds the gap that it corrects, so the strength of the absorption near the edge is uncertain. Where that absorption is strong, the index is uncertain too, even at long wavelengths. In a magnet one shift for all transitions is crude, and those within an ion's own shell, which colour many such crystals, are missing.", "The remaining notes are on the crystal's structure and ground state.", "Without a U, the gap in r²SCAN of a compound with moments on an open d shell can be several times too narrow."]}, "run_times": {"this_property": ["HSE06 single point with band energies (68 atoms, 8 k-points, bands at 4 k-points, spin-polarised): 4.4 min on 32 vCPUs (Intel Xeon).", "r²SCAN single point with independent-particle optics (68 atoms, 48 k-points, 24-point k-mesh for the optics, 504 bands, k·p interpolation between the k-points, spin-polarised): 5.0 min on 16 vCPUs (Intel Xeon).", "r²SCAN single point with independent-particle optics (68 atoms, 48 k-points, 1 k-point for the optics, 144 empty bands, spin-polarised): 3.8 min on 16 vCPUs (Intel Xeon).", "Together these used 4.7 vCPU-hours."]}}